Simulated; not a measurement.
{"formula": "TaNb4Cu4Si4", "space_group": "I4/m", "property": "optical response and colour of a metal", "method": {"name": "r²SCAN", "program": "dft", "known_error": "In our tests on 21 metals, its reflectance near 633 nm missed the measured one by 4 percentage points in the median, but by 19 to 28 in copper, TiN and AuAl₂, and in an earlier test by 38 in VN."}, "notes": ["The spectrum is that of independent particles, without local fields or spin–orbit coupling. The free electrons' damping isn't calculated, but taken as 0.1 eV. The transitions between bands are smeared by 0.1 eV, and their lifetimes, which would smooth peaks and dips, are left out.", "A reflectance is a flat surface's at normal incidence, and the colour is that of its mirror reflection in daylight. They and ε are means over polarisations. The film is free-standing and has that mean ε, and the sunlight is AM1.5G. The sphere is far smaller than the wavelength, and a value for a range is a mean over photon energy.", "r²SCAN puts the filled d bands of Cu too high, so any transitions from them begin too low, in a true metal by some tenths of an eV.", "The lowest plasmon is taken as the first energy at which ε₁ rises through zero with an ε₂ under 2, or under 5 if that zero is sharp. The strongest peak of energy loss can lie far higher. Over 8 eV ε₁ often grazes zero, so the plasmon can be many eV wide, and another zero could have counted. Its energy hasn't been tested against measurement."], "values": {"unscreened_plasma_energy_of_free_electrons_eV": 2.55, "least_unscreened_plasma_energy_over_polarisations_eV": 2.42, "polarisation_of_plasmon_and_onset": "along c", "lowest_plasmon_eV": 19.54, "interband_onset_eV": null, "reflectance_percent": {"450 nm": 47, "550 nm": 50, "633 nm": 52, "650 nm": 52}, "permittivity_at_633_nm": {"ε1": 3.5, "ε2": 21}, "interband_ε2": {"0.5 eV": 53, "0.75 eV": 44, "1 eV": 35, "1.25 eV": 34, "1.5 eV": 29, "2 eV": 20, "3 eV": 15, "5 eV": 12}, "colour_CIELAB": {"L*": 76, "a*": 1, "b*": 3, "C*": 3}, "sunlight_absorbed_by_an_opaque_piece_percent": 45, "daylight_through_a_10_nm_film_percent": 24, "width_of_hyperbolic_range_eV": 0.0, "absorption_of_a_small_sphere_in_water_um2_per_um3": {"400 to 700 nm": 13, "700 to 1350 nm": 4.4}, "mean_interband_ε2_from_800_to_2500_nm": 38}, "structure": {"cell": {"a": 10.164, "c": 3.592}, "sites": [["Ta", "2a", 0, 0, 0], ["Nb", "8h", 0.3046, 0.3705, 0], ["Cu", "8h", 0.1036, 0.581, 0], ["Si", "8h", 0.0585, 0.2534, 0]], "relaxed_in": "r²SCAN", "starting_structure": "a calculated one, made by putting other elements into a structure from the Materials Project or the Crystallography Open Database and relaxing it with the learned potential PET-OMat"}, "ground_state": {"method": "r²SCAN", "program": "dft", "energy_above_hull_meV_per_atom": 0, "magnetic_order": "none"}, "notes_on_the_results": {"notes": ["The free electrons' plasma energy is 2.55 eV (2.4 across c and 2.8 along c). The plasmon is given for light polarised along c, where the crystal conducts best. That polarisation's ε₁ first rises through zero at 0.45 eV, but with an ε₂ of 39 that is too damped to count as a plasmon. The lowest zero that is sharp, or has little loss, is the plasmon at 19.54 eV.", "For light polarised along c, the ε₂ of the transitions between bands is already over 1 at 0.3 eV, the lowest energy that is looked at, so no onset is given. A clear window, in which it stays under 1 just above the plasmon, is looked for only where the plasmon lies under 5 eV.", "The absorption of a small sphere of it in water has no strong, clear peak between 0.5 and 5 eV, but rises to 42 μm² per μm³ by 5 eV. The sphere's plasmon needs ε₁ near −3.5 and a small ε₂.", "From 5.49 eV to 6.39 eV, ε₁ is negative for one polarisation and positive for another, and that is the widest of several such stretches. But to count as hyperbolic it has to be larger in size than ε₂ in both, and no such range is 0.05 eV wide. Within that stretch it comes nearest at 5.99 eV, where ε is 1.1 + 11i across c and −1.0 + 11i along c."]}, "run_times": {"this_property": ["r²SCAN single point with independent-particle optics (13 atoms, 324 k-points, 162-point k-mesh for the optics, 163 bands, k·p interpolation between the k-points): 1.7 min on 4 vCPUs (AMD EPYC)."]}}